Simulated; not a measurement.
{"formula": "Ag2BiZnF8", "space_group": "P2/m", "property": "dielectric response", "method": {"name": "PBEsol+U (U = 5 eV on Ag) perturbation theory, at 0 K, in its magnetic order", "program": "dft", "known_error": "In our tests of PBEsol on magnetic insulators, nearly all with a U, the electronic permittivity was typically 17% above the measured one (17 crystals, whose mean errors ran from 5 to 40%), and the static one typically 15% off, mostly too high, and at worst by about 43% (19, many measured at room temperature), but no tested crystal had a moment on a 4d or 5d metal."}, "notes": ["The remaining notes are on the crystal's structure and ground state.", "r²SCAN can choose the wrong magnetic order, or give one to a crystal that really has none."], "caution": "Some of these results are doubtful; see the notes after them.", "values": {"static_permittivity": null, "electronic_permittivity": null, "ionic_permittivity": null, "refractive_index": null, "principal_refractive_indices": null, "birefringence": null, "reflectance_below_the_gap": null, "electronic_polarisability_Å3_per_formula_unit": null, "static_permittivity_tensor": null, "electronic_permittivity_tensor": null, "born_charges_e": null, "infrared_active_frequencies_cm-1": null, "permittivity_that_each_adds": null, "other_optical_frequencies_cm-1": null, "highest_polar_longitudinal_frequency_cm-1": null}, "structure": {"cell": {"a": 4.47, "b": 7.002, "c": 5.442, "beta": 96.62}, "sites": [["Ag", "2i", 0, 0.2665, 0], ["Bi", "1g", 0.5, 0, 0.5], ["Zn", "1h", 0.5, 0.5, 0.5], ["F", "2m", 0.0495, 0, 0.2465], ["F", "2n", 0.1122, 0.5, 0.275], ["F", "4o", 0.4127, 0.2672, 0.7218]], "relaxed_in": "r²SCAN", "starting_structure": "a calculated one from the Alexandria database"}, "ground_state": {"method": "r²SCAN", "program": "dft", "energy_above_hull_meV_per_atom": 78, "magnetic_order": "ferromagnetic", "kind_of_order_is_decided_in_this_method": false}, "notes_on_the_results": {"notes": ["In r²SCAN the gap is under 0.3 eV, so the crystal was relaxed again in PBEsol+U, with a U of 5 eV on Ag. These results are for that crystal, and the structure that is given is the one from which it began. The new cell is 10.9% larger, with the space group Cmmm, and its gap on the k-mesh is 0.11 eV. Any axes, sites and symmetries in these results are that group's.", "The numbers that follow are only as calculated, and are too unsure to count as results. In PBEsol+U the gap is only 0.09 eV, under our limit of 0.1 eV, below which the response to a field may not be converged.", "Electronic permittivity ε∞, with the ions held: 5.51 along a, 2.69 along b and 17.57 along c, with a mean of 8.59. Well below the gap and above the vibrations, the mean gives a refractive index of 2.930, and the birefringence is 2.552. The least direct gap is only 0.22 eV in PBEsol+U, whose gaps are usually too narrow, and spin–orbit coupling is left out, so the electronic permittivity and the figures that follow from it may be far off.", "Born charges in e, as means over directions, with their range over an element's sites: Ag +1.86, Bi +3.48, Zn +2.90, F −3.31 to +0.92.", "The static permittivity is too unsure to count as a result. A vibration at Γ is imaginary, at 365i cm⁻¹, so in PBEsol+U the crystal would distort, unless zero-point motion or heat holds it. The ions' response holds only at a minimum. Moving the atoms along the vibration at 365i cm⁻¹ would lower the space group to Cmm2. From the electrons and the real vibrations alone, the static permittivity would be 12.1 along a, 7.40 along b and 24.6 along c, with a mean of 14.7. That leaves out a polar vibration that came out imaginary or at zero, so a real crystal's value may be far higher for a field along that vibration's dipole.", "Optical vibrations at Γ, without the longitudinal shift, run from 365i to 437 cm⁻¹, and number 33. The lowest optical vibration's kinetic energy is 100% F, and the highest one's 99% F. With the field that a long polar wave brings, the polar vibrations reach 405 cm⁻¹ at most, so the highest frequency is still the 437 of one that isn't polar.", "The remaining notes are on the crystal's structure and ground state.", "The magnetic order is undecided, since the lowest states are too close to rank with confidence.", "The gap depends on the order: in r²SCAN and on the same k-points, another state, with opposed spins and no net moment, has a gap that is 0.10 eV wider.", "Without a U, the gap in r²SCAN of a compound with moments on an open d shell can be several times too narrow."]}, "run_times": {"this_property": ["PBEsol+U single point, 4 runs (12 atoms, spin-polarised): from 7 s (32 k-points, light settings) to 9 s (60 k-points) on 4 vCPUs (AMD EPYC), summing to 33 s.", "PBEsol+U search for the lowest filling of the orbitals, 2 runs (12 atoms, spin-polarised, light settings): 5 s (20 k-points) and 10 s (3×3×3 k-mesh) on 4 vCPUs.", "PBEsol+U relaxation, 4 runs (12 atoms, spin-polarised): from 10 s (96 k-points, 2 steps) to 30 s (120 k-points, 13 steps) on 16 vCPUs (Intel Xeon), summing to 70 s.", "PBEsol+U single point with band energies, 3 runs (12 atoms, 500 k-points, spin-polarised): from 14 s (bands at 30 k-points) to 16 s (bands at 34 k-points) on 16 vCPUs (Intel Xeon), summing to 46 s.", "PBEsol+U DFPT Γ-point phonons, permittivity and Born charges with their ground state (12 atoms, 216 k-points, further k-points of its own for the field's response, spin-polarised): 3.2 min on 16 vCPUs (Intel Xeon).", "Together these used 85 vCPU-minutes."]}}